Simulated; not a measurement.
{"formula": "TlFeBr4", "space_group": "Pnna", "property": "refractive index and optical absorption", "method": {"name": "r²SCAN+U+rVV10 by independent particles, moved to HSE06's gap, without excitons, local fields, phonons or spin–orbit coupling", "program": "dft", "known_error": "We have no test on magnets, and in our tests on 54 other crystals with direct gaps over 1.2 eV, it missed the refractive index measured below the gap by 3% on average."}, "notes": ["In a magnet one shift for all transitions is crude, and those within an ion's own shell, which colour many such crystals, are missing. If p, d or f levels of Tl form a band edge, spin–orbit coupling mixes them, which can brighten a weak or forbidden transition, though not one that parity forbids.", "The onsets share the error of HSE06's gap. In our tests on 44 magnetic insulators of 3d metals, HSE06 missed the measured gap, mostly an edge of absorption, by 0.7 eV on average, and was usually too wide.", "Coordinates of k are in the reciprocal axes of the conventional cell.", "The remaining notes are on the crystal's structure and ground state.", "In our tests on five chlorides and bromides, the gap in r²SCAN with a U was up to 1.5 eV too narrow.", "r²SCAN+U+rVV10 can choose the wrong magnetic order, or give one to a crystal that really has none."], "values": {"refractive_index_at_long_wavelengths": 2.07, "electronic_permittivity": 4.29, "refractive_index_at_589_nm": 2.24, "refractive_index_at_589_nm_by_polarisation": {"along a": 2.3, "along b": 2.21, "along c": 2.2}, "birefringence_at_long_wavelengths": 0.059, "birefringence_at_589_nm": 0.099, "abbe_number": null, "onset_of_direct_absorption_at_1_per_μm_eV": 2.73, "onset_above_band_gap_eV": 0.08, "onset_of_direct_absorption_at_10_per_μm_eV": 2.84, "direct_absorption_at_589_nm_per_μm": 0, "efficiency_of_an_ideal_solar_cell_0.5_μm_thick_by_direct_absorption_percent": 8.2}, "structure": {"cell": {"a": 7.732, "b": 10.047, "c": 10.108}, "sites": [["Tl", "4d", 0.1695, 0.25, 0.25], ["Fe", "4c", 0.25, 0, 0.6819], ["Br", "8e", 0.0097, 0.0485, 0.8176], ["Br", "8e", 0.1644, 0.6819, 0.9497]], "relaxed_in": "r²SCAN+U+rVV10 (U = 2.5 eV on Fe)", "starting_structure": "a measured one from the Crystallography Open Database"}, "ground_state": {"method": "r²SCAN+U+rVV10", "program": "dft", "energy_above_hull_meV_per_atom": 6, "magnetic_order": "antiferromagnetic"}, "notes_on_the_results": {"notes": ["Every transition is moved up by 0.66 eV, which makes the least direct gap 2.66 eV, as in HSE06. That is also its band gap, to within 0.02 eV.", "The transition across r²SCAN+U+rVV10's least direct gap, at the zone-boundary point k = (0, 0.5, 0), is forbidden or nearly so: its Kane energy 2|p|²/m is under 0.01 eV. The first transition at that point whose mean Kane energy is 1 eV or more lies 2.96 eV higher.", "The polarisations' onsets lie close together: their spread, from where one reaches 1 per μm to where all do, is 0.02 eV.", "Up to 10 eV, the mean ε₂, smoothed, has peaks of 3.4 at 3.0 eV, 3.5 at 3.5 eV, 1.5 at 5.3 eV and 6.3 at 6.3 eV.", "The mean index rises by 0.2358 from 656 to 486 nm, for an Abbe number of 5.3, which doesn't count, since the crystal absorbs at or near those wavelengths.", "Sunlight (AM1.5G) offers 4.5 mA/cm² above the band gap of 2.65 eV, of which a film 500 nm thick on a mirror, with no reflection at its front, absorbs 3.8. With only the radiative loss of a perfect absorber with that gap, a film's efficiency would be 8.2%."]}, "run_times": {"this_property": ["HSE06 single point with band energies (24 atoms, 12 k-points, bands at 7 k-points, spin-polarised): 92 s on 32 vCPUs (AMD EPYC).", "r²SCAN+U+rVV10 single point with independent-particle optics, 2 runs (24 atoms, 54 k-points, spin-polarised): 95 s (1 k-point for the optics, 67 empty bands) and 29 min (155 empty bands) on 16 vCPUs (AMD EPYC).", "Together these used 9.0 vCPU-hours."]}}